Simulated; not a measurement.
{"formula": "MoC4O4F6", "space_group": "P-1", "property": "phonon spectrum", "method": {"name": "harmonic phonons by finite displacements in r²SCAN+U+rVV10", "program": "The DFT code for the forces and phonopy 4.13 for the interpolation, with our own scripts for the force constants and sums", "known_error": "In our tests of r²SCAN on magnetic insulators, mostly with a U, the highest optical frequency at Γ, without any longitudinal shift, was typically 1% from the measured one and at worst 35% (17 crystals), and the entropy, which lacks the spins' part, up to 22% too low (4)."}, "notes": ["The force constants are from frozen waves at 8 distinct wavevectors, on a superlattice that is at least 11 Å across.", "The LO–TO splitting is from Born charges and ε∞ found by perturbation theory with PBEsol+U, on the crystal as relaxed in PBEsol+U, with a U of 4.38 eV on Mo, so the longitudinal modes and the highest frequency are less sure than the rest.", "The optical frequencies at Γ are without the shift of the longitudinal modes.", "The sums over the modes are given whether or not the crystal survives to each temperature, and leave out anharmonicity, thermal expansion and the spins' part.", "An instability between the calculated wavevectors could be missed, as could a weak one to a uniform strain.", "The Debye temperature is that of a Debye spectrum with the same mean frequency, and can lie far from the usual one, which rests on the sound waves.", "The dispersion's lines are in the reciprocal axes of the conventional cell, and run from Γ up to the wave that doubles the primitive cell. A point with * is interpolated, which is least sure for the lowest branches, and can make a real mode imaginary. At ζ = 0 the longitudinal modes have their shift for that direction.", "Wavevectors q are in the reciprocal axes of the conventional cell.", "The remaining notes are on the crystal's structure and ground state.", "r²SCAN+U+rVV10 can choose the wrong magnetic order, or give one to a crystal that really has none."], "caution": "Some of these results are doubtful; see the notes after them.", "values": {"has_imaginary_modes": null, "highest_frequency_cm-1": 1688, "optical_frequencies_at_gamma_cm-1": [38, 42, 53, 58, 62, 69, 80, 85, 86, 96, 99, 103, 116, 118, 132, 146, 148, 151, 158, 162, 171, 174, 185, 192, 204, 209, 220, 231, 237, 241, 245, 280, 300, 309, 316, 344, 349, 355, 358, 489, 493, 495, 497, 498, 503, 508, 510, 515, 517, 522, 523, 623, 626, 626, 628, 725, 727, 730, 736, 777, 778, 786, 788, 852, 855, 859, 865, 1095, 1122, 1128, 1157, 1163, 1167, 1169, 1178, 1199, 1201, 1243, 1251, 1450, 1452, 1463, 1463, 1606, 1620, 1628, 1651], "highest_longitudinal_frequency_at_gamma_cm-1": 1688, "frequencies_at_zone_boundary_cm-1": {"q = (0, 1/2, 1/2)": [17, 24, 28, 45, 48, 50, 57, 64, 65, 74, 81, 89, 90, 98, 104, 109, 122, 132, 142, 148, 152, 164, 169, 170, 173, 180, 188, 206, 210, 222, 233, 236, 241, 249, 278, 304, 307, 317, 343, 348, 353, 363, 490, 492, 496, 497, 499, 503, 508, 511, 515, 519, 521, 525, 623, 626, 626, 628, 725, 727, 734, 736, 776, 781, 786, 788, 852, 855, 861, 866, 1102, 1124, 1139, 1145, 1164, 1171, 1174, 1181, 1196, 1221, 1241, 1263, 1451, 1451, 1463, 1463, 1604, 1618, 1629, 1658], "q = (1/2, 0, 1/2)": [18, 32, 36, 46, 48, 53, 60, 67, 72, 84, 90, 90, 92, 97, 106, 113, 128, 132, 140, 151, 156, 156, 162, 165, 176, 182, 187, 202, 212, 214, 232, 236, 241, 251, 275, 305, 309, 315, 343, 348, 354, 361, 490, 491, 497, 497, 500, 503, 508, 510, 515, 517, 521, 525, 623, 624, 628, 630, 726, 727, 730, 737, 776, 781, 786, 788, 852, 857, 859, 867, 1098, 1114, 1126, 1150, 1167, 1175, 1178, 1194, 1198, 1220, 1246, 1247, 1447, 1453, 1462, 1463, 1616, 1620, 1631, 1670], "q = (0, 0, 1/2)": [22, 30, 30, 42, 45, 52, 53, 64, 65, 69, 80, 92, 95, 102, 105, 108, 118, 136, 146, 149, 153, 159, 162, 171, 172, 184, 186, 205, 210, 221, 233, 236, 241, 251, 282, 301, 306, 317, 345, 348, 352, 361, 489, 493, 496, 497, 498, 503, 508, 512, 515, 519, 521, 525, 623, 626, 626, 628, 725, 731, 731, 737, 779, 779, 786, 788, 853, 856, 861, 865, 1104, 1125, 1133, 1157, 1163, 1166, 1170, 1189, 1200, 1216, 1252, 1253, 1450, 1452, 1463, 1464, 1606, 1620, 1628, 1654], "q = (0, 1/2, 0)": [23, 24, 35, 37, 41, 49, 55, 63, 65, 76, 84, 86, 93, 100, 106, 110, 116, 129, 146, 149, 152, 166, 167, 169, 174, 182, 190, 206, 209, 221, 234, 236, 241, 246, 275, 302, 313, 316, 342, 348, 356, 360, 490, 492, 496, 496, 500, 503, 508, 509, 515, 518, 523, 524, 623, 626, 626, 628, 725, 730, 730, 737, 776, 780, 787, 788, 852, 856, 859, 866, 1098, 1122, 1141, 1158, 1163, 1166, 1177, 1180, 1202, 1202, 1249, 1269, 1451, 1452, 1463, 1463, 1606, 1618, 1629, 1659], "q = (1/2, 1/2, 0)": [24, 30, 37, 44, 47, 54, 59, 66, 82, 82, 88, 88, 94, 102, 108, 114, 121, 128, 146, 148, 150, 153, 157, 162, 182, 185, 189, 203, 214, 216, 232, 234, 242, 249, 281, 299, 311, 315, 345, 349, 353, 359, 490, 493, 496, 498, 499, 504, 508, 508, 515, 517, 522, 524, 623, 624, 627, 631, 726, 728, 730, 735, 777, 779, 786, 787, 852, 858, 859, 865, 1098, 1115, 1134, 1146, 1168, 1176, 1184, 1185, 1202, 1206, 1241, 1254, 1448, 1452, 1462, 1463, 1613, 1618, 1626, 1679], "q = (1/2, 1/2, 1/2)": [29, 35, 45, 48, 49, 51, 51, 64, 66, 81, 84, 92, 97, 103, 108, 113, 124, 132, 144, 149, 151, 157, 159, 162, 182, 183, 190, 202, 213, 214, 232, 234, 240, 249, 281, 303, 305, 316, 346, 348, 351, 360, 490, 493, 496, 498, 498, 503, 508, 509, 514, 517, 521, 525, 623, 624, 628, 630, 725, 728, 731, 735, 778, 778, 786, 787, 852, 858, 859, 866, 1098, 1114, 1135, 1146, 1170, 1171, 1181, 1188, 1200, 1212, 1245, 1251, 1448, 1452, 1461, 1463, 1615, 1618, 1626, 1676], "q = (1/2, 0, 0)": [30, 37, 39, 49, 50, 60, 64, 64, 66, 72, 84, 92, 93, 105, 107, 112, 121, 128, 145, 150, 150, 157, 162, 163, 180, 180, 190, 202, 214, 216, 232, 234, 242, 250, 278, 301, 313, 313, 344, 348, 355, 359, 490, 491, 496, 497, 500, 504, 508, 509, 515, 517, 522, 523, 623, 624, 627, 631, 725, 728, 731, 736, 776, 780, 786, 787, 852, 857, 859, 866, 1098, 1115, 1126, 1154, 1167, 1168, 1186, 1186, 1200, 1215, 1244, 1250, 1447, 1453, 1462, 1463, 1613, 1620, 1633, 1673]}, "dispersion_cm-1": {"(ζ, 0, 0)": {"ζ = 0": [0, 0, 0, 38, 43, 53, 58, 62, 69, 80, 85, 86, 97, 100, 103, 116, 118, 132, 146, 148, 151, 158, 162, 171, 174, 185, 192, 205, 209, 226, 232, 237, 241, 246, 280, 300, 310, 318, 345, 349, 355, 360, 493, 493, 495, 497, 499, 506, 508, 510, 515, 518, 522, 523, 623, 626, 626, 628, 725, 730, 731, 736, 777, 778, 787, 788, 852, 858, 859, 865, 1096, 1122, 1130, 1157, 1163, 1169, 1176, 1190, 1201, 1208, 1245, 1251, 1451, 1452, 1463, 1463, 1606, 1620, 1628, 1680], "ζ = 1/4*": [24, 30, 35, 44, 49, 51, 59, 61, 70, 72, 87, 90, 97, 100, 104, 113, 119, 130, 146, 149, 150, 159, 164, 166, 176, 183, 191, 203, 209, 224, 232, 237, 240, 248, 279, 300, 311, 315, 344, 348, 355, 359, 491, 492, 496, 497, 499, 504, 508, 509, 515, 517, 522, 523, 623, 624, 627, 630, 725, 729, 731, 736, 777, 780, 787, 787, 852, 857, 859, 866, 1097, 1118, 1128, 1155, 1164, 1169, 1183, 1189, 1201, 1212, 1244, 1251, 1449, 1453, 1462, 1463, 1610, 1620, 1631, 1677], "ζ = 1/2": [30, 37, 39, 49, 50, 60, 64, 64, 66, 72, 84, 92, 93, 105, 107, 112, 121, 128, 145, 150, 150, 157, 162, 163, 180, 180, 190, 202, 214, 216, 232, 234, 242, 250, 278, 301, 313, 313, 344, 348, 355, 359, 490, 491, 496, 497, 500, 504, 508, 509, 515, 517, 522, 523, 623, 624, 627, 631, 725, 728, 731, 736, 776, 780, 786, 787, 852, 857, 859, 866, 1098, 1115, 1126, 1154, 1167, 1168, 1186, 1186, 1200, 1215, 1244, 1250, 1447, 1453, 1462, 1463, 1613, 1620, 1633, 1673]}, "(0, ζ, 0)": {"ζ = 0": [0, 0, 0, 38, 43, 53, 59, 62, 70, 80, 85, 86, 97, 100, 103, 116, 118, 132, 146, 149, 151, 158, 162, 171, 174, 185, 192, 204, 209, 220, 233, 237, 241, 245, 280, 300, 310, 318, 345, 349, 355, 359, 491, 493, 495, 497, 499, 503, 508, 510, 515, 518, 523, 524, 623, 626, 627, 628, 725, 730, 731, 736, 778, 778, 788, 788, 852, 857, 859, 865, 1097, 1122, 1148, 1157, 1163, 1167, 1169, 1178, 1201, 1203, 1251, 1269, 1451, 1452, 1463, 1463, 1606, 1620, 1628, 1655], "ζ = 1/4*": [15, 17, 24, 38, 43, 51, 59, 61, 70, 71, 84, 92, 94, 99, 105, 114, 117, 130, 146, 149, 152, 162, 164, 170, 174, 183, 191, 205, 209, 221, 233, 237, 241, 245, 278, 301, 312, 317, 343, 349, 356, 360, 491, 492, 495, 497, 499, 503, 508, 510, 515, 518, 523, 524, 623, 626, 627, 628, 725, 729, 731, 736, 777, 780, 787, 788, 852, 856, 859, 866, 1098, 1122, 1144, 1157, 1164, 1166, 1173, 1179, 1201, 1203, 1250, 1269, 1451, 1452, 1463, 1463, 1606, 1619, 1628, 1657], "ζ = 1/2": [23, 24, 35, 37, 41, 49, 55, 63, 65, 76, 84, 86, 93, 100, 106, 110, 116, 129, 146, 149, 152, 166, 167, 169, 174, 182, 190, 206, 209, 221, 234, 236, 241, 246, 275, 302, 313, 316, 342, 348, 356, 360, 490, 492, 496, 496, 500, 503, 508, 509, 515, 518, 523, 524, 623, 626, 626, 628, 725, 730, 730, 737, 776, 780, 787, 788, 852, 856, 859, 866, 1098, 1122, 1141, 1158, 1163, 1166, 1177, 1180, 1202, 1202, 1249, 1269, 1451, 1452, 1463, 1463, 1606, 1618, 1629, 1659]}, "(0, 0, ζ)": {"ζ = 0": [0, 0, 0, 38, 42, 53, 58, 62, 69, 80, 85, 86, 96, 99, 103, 116, 118, 132, 146, 149, 151, 158, 162, 171, 174, 185, 192, 204, 209, 220, 231, 237, 241, 249, 280, 300, 310, 317, 345, 349, 355, 358, 489, 493, 495, 497, 498, 503, 508, 511, 515, 520, 522, 523, 623, 626, 626, 628, 727, 730, 733, 736, 778, 778, 786, 788, 854, 855, 859, 865, 1107, 1122, 1131, 1157, 1163, 1167, 1169, 1189, 1201, 1216, 1251, 1259, 1450, 1452, 1463, 1463, 1606, 1620, 1628, 1654], "ζ = 1/4*": [15, 17, 27, 39, 46, 49, 56, 63, 67, 72, 81, 94, 95, 99, 104, 113, 117, 134, 146, 149, 153, 158, 163, 171, 173, 185, 187, 205, 210, 221, 232, 236, 241, 250, 281, 300, 308, 317, 345, 348, 354, 360, 489, 493, 495, 497, 498, 503, 508, 512, 515, 520, 521, 524, 623, 626, 626, 628, 726, 730, 732, 736, 778, 779, 786, 788, 853, 856, 860, 865, 1105, 1123, 1132, 1157, 1163, 1166, 1169, 1189, 1201, 1216, 1251, 1257, 1450, 1452, 1463, 1464, 1606, 1620, 1628, 1654], "ζ = 1/2": [22, 30, 30, 42, 45, 52, 53, 64, 65, 69, 80, 92, 95, 102, 105, 108, 118, 136, 146, 149, 153, 159, 162, 171, 172, 184, 186, 205, 210, 221, 233, 236, 241, 251, 282, 301, 306, 317, 345, 348, 352, 361, 489, 493, 496, 497, 498, 503, 508, 512, 515, 519, 521, 525, 623, 626, 626, 628, 725, 731, 731, 737, 779, 779, 786, 788, 853, 856, 861, 865, 1104, 1125, 1133, 1157, 1163, 1166, 1170, 1189, 1200, 1216, 1252, 1253, 1450, 1452, 1463, 1464, 1606, 1620, 1628, 1654]}}, "density_of_states": {"bin_width_cm-1": 100, "percent_of_modes": [15, 15, 9, 8, 5, 8, 4, 9, 4, 0, 1, 9, 4, 0, 4, 0, 4]}, "mean_frequency_cm-1": 573, "mean_frequency_by_element_cm-1": {"Mo": 189, "C": 995, "O": 530, "F": 383}, "debye_temperature_of_the_mean_frequency_K": 1099, "widest_gap_cm-1": 228, "branch_groups": [{"branches": 27, "range_cm-1": [0, 192], "kinetic_energy_percent": {"F": 56, "O": 23, "C": 11}}, {"branches": 7, "range_cm-1": [202, 252], "kinetic_energy_percent": {"Mo": 40, "O": 35, "F": 21}}, {"branches": 1, "range_cm-1": [275, 282], "kinetic_energy_percent": {"F": 66, "O": 28}}, {"branches": 3, "range_cm-1": [299, 320], "kinetic_energy_percent": {"F": 49, "O": 42}}, {"branches": 4, "range_cm-1": [342, 363], "kinetic_energy_percent": {"F": 57, "O": 35}}, {"branches": 12, "range_cm-1": [489, 525], "kinetic_energy_percent": {"F": 53, "O": 36}}, {"branches": 4, "range_cm-1": [623, 631], "kinetic_energy_percent": {"F": 49, "O": 41}}, {"branches": 4, "range_cm-1": [725, 738], "kinetic_energy_percent": {"F": 60, "O": 23, "C": 17}}, {"branches": 4, "range_cm-1": [776, 788], "kinetic_energy_percent": {"C": 74, "F": 15, "O": 11}}, {"branches": 4, "range_cm-1": [852, 867], "kinetic_energy_percent": {"O": 50, "F": 29, "C": 21}}, {"branches": 10, "range_cm-1": [1095, 1231], "kinetic_energy_percent": {"C": 73, "F": 20}}, {"branches": 2, "range_cm-1": [1240, 1275], "kinetic_energy_percent": {"C": 73, "F": 21}}, {"branches": 2, "range_cm-1": [1447, 1453], "kinetic_energy_percent": {"C": 71, "O": 27}}, {"branches": 2, "range_cm-1": [1461, 1464], "kinetic_energy_percent": {"C": 70, "O": 29}}, {"branches": 3, "range_cm-1": [1604, 1633], "kinetic_energy_percent": {"C": 71, "O": 29}}, {"branches": 1, "range_cm-1": [1651, 1688], "kinetic_energy_percent": {"C": 71, "O": 29}}], "zero_point_energy_meV_per_atom": 106.5, "vibrational_free_energy_meV_per_atom": {"50 K": 106, "100 K": 103, "200 K": 93, "298 K": 76, "600 K": -4, "1000 K": -159}, "vibrational_entropy_J_per_K_mol_atoms": {"50 K": 2.9, "100 K": 6.9, "200 K": 13.6, "298 K": 18.9, "600 K": 31.4, "1000 K": 42.5}, "isochoric_heat_capacity_J_per_K_mol_atoms": {"50 K": 4.1, "100 K": 7.5, "200 K": 12.0, "298 K": 15.0, "600 K": 20.4, "1000 K": 22.9}, "isochoric_specific_heat_at_298_K_J_per_g_K": 0.701, "mean_on_site_force_constant_N_per_m": {"Mo": 273, "C": 855, "O": 439, "F": 283}, "rms_displacement_along_one_axis_at_298_K_Å": null, "rms_displacement_along_one_axis_at_0_K_Å": null, "rms_displacement_by_axis_at_298_K_Å": null}, "structure": {"cell": {"a": 5.689, "b": 7.86, "c": 8.693, "alpha": 85.79, "beta": 83.55, "gamma": 79.98}, "sites": [["Mo", "2i", 0.1737, 0.076, 0.4498], ["C", "2i", 0.0344, 0.8498, 0.2287], ["C", "2i", 0.0403, 0.7701, 0.071], ["C", "2i", 0.3031, 0.7342, 0.6278], ["C", "2i", 0.4825, 0.5956, 0.7084], ["O", "2i", 0.0872, 0.7201, 0.6426], ["O", "2i", 0.1266, 0.1886, 0.6702], ["O", "2i", 0.1892, 0.9422, 0.2417], ["O", "2i", 0.398, 0.8554, 0.5557], ["F", "2i", 0.1379, 0.6024, 0.0817], ["F", "2i", 0.1734, 0.8482, 0.9593], ["F", "2i", 0.1794, 0.2171, 0.9717], ["F", "2i", 0.3416, 0.4764, 0.3964], ["F", "2i", 0.3804, 0.4713, 0.7838], ["F", "2i", 0.413, 0.3259, 0.1925]], "relaxed_in": "r²SCAN+U+rVV10 (U = 2.7 eV on Mo)", "starting_structure": "a measured one from the Crystallography Open Database"}, "ground_state": {"method": "r²SCAN+U+rVV10", "program": "dft", "energy_above_hull_meV_per_atom": 277, "magnetic_order": "antiferromagnetic"}, "notes_on_the_results": {"notes": ["The zone's boundary is listed only where a wave doubles the cell. The softest mode there has 43% of its kinetic energy on F, 31% on Mo and 17% on O. F moves furthest.", "A mode at Γ or on the zone's boundary is too soft, beside the calculation's noise, to be sure of its frequency or that it's real, so the displacements are unsettled and may be far off, and the sums at 50 to 200 K are less sure than the rest.", "The forces are those of its calculated antiferromagnetic order at 0 K.", "The remaining notes are on the crystal's structure and ground state.", "Its volume ends 6% smaller than in the measured structure from which it began. The calculation leaves out thermal and zero-point expansion.", "The gap in r²SCAN+U+rVV10 may be too narrow, but a U on Mo or W can also open a gap in a crystal that is really a metal.", "A U works against bonds between atoms of Mo or W, and favours moments in their place: in our tests with r²SCAN, it removed the pairs of MoO₂'s measured structure, and took the real La₂Mo₂O₇ from 9 to 67 meV per atom above the hull. This crystal has such bonds, so its energy above the hull is probably too high. Here such atoms have moments and lie near enough to bond, so those moments, the structure and any gap may be false."]}, "run_times": {"this_property": ["r²SCAN+U+rVV10 single point, 415 runs (spin-polarised): from 15 s (60 atoms, 16 k-points) to 64 s (120 atoms, 8 k-points) on 16 vCPUs (AMD EPYC), summing to 4.5 h.", "PBEsol+U single point (60 atoms, 18 k-points, spin-polarised): 42 s on 4 vCPUs (Intel Xeon 6975P-C).", "PBEsol+U relaxation (60 atoms, 18 k-points, spin-polarised, 20 steps): 14 s on one H100 GPU.", "PBEsol+U relaxation, 2 runs (60 atoms, spin-polarised, 2 steps): 18 s (12 k-points) and 50 s (48 k-points) on 16 vCPUs (AMD EPYC).", "PBEsol+U single point with band energies, 2 runs (60 atoms, 48 k-points, spin-polarised): 98 s (bands at 76 k-points) and 1.7 min (bands at 67 k-points) on 16 vCPUs (AMD EPYC).", "PBEsol+U DFPT permittivity and Born charges with their ground state (60 atoms, 12 k-points, 16-point k-mesh for the field's response in a reduced basis, spin-polarised): 21 min on 16 vCPUs (Intel Xeon).", "phonopy, phonon spectrum and thermal properties from given force constants (30 atoms): 43 s on 4 vCPUs (Intel Xeon).", "phonopy, phonon density of states from given force constants (30 atoms): 13 s on 4 vCPUs (Intel Xeon).", "phonopy, phonon dispersion from given force constants (30 atoms): 2 s on 4 vCPUs (Intel Xeon).", "Together these used 79 vCPU-hours and 14 s of an H100."]}}